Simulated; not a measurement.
{"formula": "YZrSn", "space_group": "P4/nmm", "property": "Bader charges", "method": {"name": "r²SCAN, with Bader's analysis of the density", "program": "our DFT code", "known_error": "In our tests on over 100 crystals, our DFT code's and VASP's mean charges of an element differed by 0.01 e in the median, and by about 0.3 e at most, in perchlorates, where our DFT code's match a calculation with all the electrons."}, "notes": ["A Bader charge is not an oxidation state: in a salt it's usually smaller, and in an alloy it also counts how the atoms share the space.", "Our own script averages the atoms' charges, and gives any maximum of the density on a bond between two like atoms of a non-metal or metalloid to those atoms.", "Electrons between the atoms, as in an electride, count as an atom's unless the density has a maximum there.", "The values leave out spin–orbit coupling."], "caution": "The crystal's structure or ground state is in some doubt; see the notes after the results.", "structure": {"origin_choice": 2, "cell": {"a": 4.377, "c": 8.235}, "sites": [["Y", "2c", 0.25, 0.25, 0.3399], ["Zr", "2a", 0.75, 0.25, 0], ["Sn", "2c", 0.25, 0.25, 0.7337]], "relaxed_in": "r²SCAN", "starting_structure": "a calculated one from the Alexandria database"}, "values": {"mean_charges_e": {"Y": 1.58, "Zr": 0.52, "Sn": -2.09}, "mean_basin_volumes_Å3": {"Y": 18.1, "Zr": 21.4, "Sn": 39.4}}, "ground_state": {"method": "r²SCAN", "program": "our DFT code", "energy_above_hull_meV_per_atom": 0, "magnetic_order": "ferromagnetic", "kind_of_order_is_decided_in_this_method": false}, "notes_on_the_results": {"notes": ["The remaining notes are on the crystal's structure and ground state.", "The magnetic order is undecided, since the lowest states are too close to rank with confidence. DFT often gives a metal weak moments that the real one lacks, so this one's may not be real."]}, "run_times": {"this_property": ["Our DFT code, r²SCAN single point with Bader charges (6 atoms, 512 k-points, spin-polarised): 36 s on 4 vCPUs (AMD EPYC)."]}}